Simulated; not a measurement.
{"formula": "Ca2Ag2F7", "space_group": "C2/m", "property": "Bader charges", "method": {"name": "r²SCAN, with Bader's analysis of the density", "program": "our DFT code", "known_error": "In our tests on over 100 crystals, our DFT code's and VASP's mean charges of an element differed by 0.01 e in the median, and by about 0.3 e at most, in perchlorates, where our DFT code's match a calculation with all the electrons."}, "notes": ["Sites are numbered by element in the order of the structure's list, and are given only where an element's atoms differ by 0.05 e or more.", "A Bader charge is not an oxidation state: in a salt it's usually smaller, and in an alloy it also counts how the atoms share the space.", "Our own script averages the atoms' charges, and gives any maximum of the density on a bond between two like atoms of a non-metal or metalloid to those atoms.", "The remaining notes are on the crystal's structure and ground state.", "r²SCAN can choose the wrong magnetic order, or give one to a crystal that really has none."], "caution": "The crystal's structure or ground state is in some doubt; see the notes after the results.", "values": {"mean_charges_e": {"Ag": 1.03, "Ca": 1.69, "F": -0.78}, "charges_of_unlike_sites_e": {"F1": -0.64, "F2": -0.79, "F3": -0.8}, "mean_basin_volumes_Å3": {"Ag": 20.0, "Ca": 12.6, "F": 17.5}}, "structure": {"cell": {"a": 6.747, "b": 10.276, "c": 6.05, "beta": 100.91}, "sites": [["Ag", "4i", 0.2687, 0, 0.385], ["Ca", "4g", 0, 0.3174, 0], ["F", "2c", 0, 0, 0.5], ["F", "4i", 0.4456, 0, 0.7706], ["F", "8j", 0.2388, 0.1909, 0.1924]], "relaxed_in": "r²SCAN", "starting_structure": "a calculated one from the Alexandria database"}, "ground_state": {"method": "r²SCAN", "program": "our DFT code", "energy_above_hull_meV_per_atom": 149, "magnetic_order": "ferromagnetic", "kind_of_order_is_decided_in_this_method": false}, "notes_on_the_results": {"notes": ["The basins leave out 9% of the cell, where the density is under 0.001 electrons per bohr³.", "The remaining notes are on the crystal's structure and ground state.", "The magnetic order is undecided, since the lowest states are too close to rank with confidence.", "The gap depends on the order: in r²SCAN and on the same k-points, another state, with opposed spins and no net moment, has a gap that is 0.08 eV wider.", "Where a spin is spread over several atoms, as here, the gap in r²SCAN was typically about half of HSE06's in our tests."]}, "run_times": {"this_property": ["Our DFT code, r²SCAN single point with Bader charges (11 atoms, 192 k-points, spin-polarised): 21 s on 16 vCPUs (AMD EPYC)."]}}